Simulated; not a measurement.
{"material": "amorphous SiO₂/largely crystalline HfO₂ with an oxide layer of 75% Sm and 25% Ta", "family": "dipole layers between amorphous silica and largely crystalline hafnia", "design": {"dopant": "Sm", "codopant": "Ta", "share": 25}, "added_cations_1e14_per_cm2": {"Sm": 5.44, "Ta": 1.81}, "method": "Learned potentials made this structure. NEP89 quenched the two films, and PET-MAD relaxed them, and then, with every mass set to 25 u, melted the middle of the stack at 5000 K, held it at 3200 K for 4.5 ps, cooled it to 1400 K in 9 ps and then to 100 K, and relaxed it. r²SCAN in our DFT code at 500 eV (PAW, Γ point, dipole correction) then relaxed it for up to 12 steps, towards 0.12 eV/Å. Atoms tagged 0 stayed where the potentials put them, and those tagged 2 moved as one body. The undoped stacks' and crystalline oxides' values were calculated beforehand in our DFT code, with the same PAW files. A threshold shift is the vacuum step of a blank, which is the same stack with a layer of HfO₂, less this stack's. The learned potential is poor for open 4f shells, so it melted Y in place of Sm, and only the DFT relaxation tells the two apart. There Sm is trivalent, with its 4f electrons held in the core, so their levels are left out of the gap.", "check_against_measurements": "This method missed its check: for six elements, differences between mean shifts were 0.32 V off, where 0.25 was allowed and predicting no change gives 0.44. That supports a large change's direction, and not its size. The other quantities are unchecked. No measured shift was compared for Sm.", "limits": "There is no silicon channel, gate metal or fixed charge, and the layer was put at the interface by hand. The potentials have no explicit long-range electrostatics. PET-MAD's energies favour large dipoles more than r²SCAN's do, so it probably exaggerates differences between layers. The slab's free faces can set its gap. The melt's height is fixed by an assumed volume for each oxide, which the added thickness mostly repeats.", "note": "This is one small glass. Its step scatters from glass to glass by 0.6 to 1.2 V, depending on the layer, so only the mean of many is a prediction. A state's shares are as our DFT code divides it among the atoms, and another division would give other shares.", "caution": "Some of these results are doubtful; see the notes after them.", "zero_of_the_shifts": "The blank only adds HfO₂ to HfO₂, which should shift nothing, yet its vacuum step lies 0.26 ± 0.05 V from that of the stack with no layer, for an unknown cause. So the zero of these shifts is unsure by about that much, and those from the blank were mostly more negative than the measured ones.", "threshold_shift_of_all_cells_V": {"mean": -0.351, "standard_error": 0.07, "cells": 128, "mean_from_the_stack_with_no_layer": -0.087}, "r2SCAN": {"vacuum_step_hafnia_less_silica_eV": -0.412, "slab_gap_eV": 4.21, "highest_filled_state_shares": {"Si": 0.0, "O": 0.93, "Hf": 0.07, "Ta": 0.0, "Sm": 0.0}, "lowest_empty_state_shares": {"Si": 0.01, "O": 0.4, "Hf": 0.15, "Ta": 0.38, "Sm": 0.06}, "threshold_shift_V": -1.097, "largest_force_left_eV_per_angstrom": 0.118, "dopants": {"Sm": {"effective_coordination_number": 5.12, "oxygen_bond_angstrom": 2.299, "share_of_its_oxygens_on_Si": 0.68, "share_of_its_oxygens_on_Hf": 0.32}, "Ta": {"effective_coordination_number": 5.62, "oxygen_bond_angstrom": 1.978, "share_of_its_oxygens_on_Si": 0.17, "share_of_its_oxygens_on_Hf": 0.58}}, "Si_O_Si_bridges": 39, "oxygens_on_one_Si": 18, "O_O_bonds": 0}, "structure_from_the_learned_potentials": {"cell_angstrom": [10.5, 10.5, 30.0], "elements": "Si O O O O O O Si O Si O O Si O Si Si O O O O O O O Si O Si Si Si O Si O O Si O Si O O O Si Si O O O O O O Si Si O O O O O O Si Si O O O O O Si Si O O O O Si O Si O Si O Hf Hf O Hf Hf Hf O O Hf Hf O O Hf Hf O Hf O O O O O O O Hf O Hf Hf O O O Hf O O O O O O Hf O O Hf O O O Hf O O O Hf O O O Hf O Hf O O O O O O O Hf Hf O Hf Hf O O O O O Ta O O Sm O Sm Sm Sm O O O O O Sm O O O O Ta O Sm", "tags": "0001010101010001011001101010100111000001011010011110001100101100101111101222212122212212112121222111122122112211111112222221122111212121122121111111111111111111111111", "positions_angstrom": [[4.192, 7.309, 6.511], [10.113, 2.678, 7.187], [5.676, 0.878, 5.389], [3.748, 3.447, 10.237], [7.445, 2.252, 6.894], [3.919, 4.868, 12.469], [2.158, 2.069, 6.665], [5.104, 8.785, 11.948], [2.629, 6.923, 6.283], [0.479, 5.223, 15.086], [1.363, 6.406, 8.612], [2.383, 5.867, 10.877], [7.486, 5.762, 8.845], [6.693, 7.176, 8.732], [5.198, 10.013, 6.208], [8.495, 0.227, 10.092], [8.448, 8.192, 6.644], [7.506, 5.188, 10.37], [8.564, 6.435, 12.378], [10.499, 6.681, 6.244], [5.989, 3.708, 5.521], [3.081, 1.925, 14.625], [0.805, 7.94, 10.709], [3.377, 1.341, 7.461], [1.507, 6.102, 15.953], [1.363, 6.176, 6.984], [2.45, 3.044, 15.61], [5.959, 2.256, 6.271], [5.076, 10.406, 12.337], [1.162, 3.162, 7.347], [6.44, 9.789, 7.229], [0.285, 6.129, 13.666], [0.992, 6.411, 10.155], [9.929, 10.403, 10.742], [8.837, 1.728, 7.492], [5.156, 6.067, 6.152], [8.263, 9.516, 9.047], [6.666, 4.734, 7.891], [5.213, 7.354, 9.349], [9.522, 7.211, 13.373], [4.788, 8.552, 5.605], [5.86, 2.329, 12.644], [4.794, 5.943, 10.08], [4.737, 2.256, 7.371], [7.425, 0.545, 11.268], [1.644, 3.34, 8.903], [6.424, 5.077, 6.297], [6.945, 10.432, 15.565], [6.061, 0.884, 16.602], [0.877, 8.35, 17.103], [3.93, 6.812, 14.754], [8.926, 6.031, 8.162], [8.643, 1.626, 9.099], [3.774, 10.405, 6.877], [6.419, 0.854, 12.56], [7.786, 5.047, 12.038], [4.245, 7.67, 8.108], [7.83, 5.786, 5.796], [5.217, 8.61, 10.34], [1.404, 4.589, 6.66], [1.506, 10.15, 12.185], [0.341, 9.296, 11.568], [8.938, 6.659, 6.651], [8.978, 0.225, 6.879], [3.896, 7.319, 17.289], [2.813, 1.052, 8.958], [10.421, 5.312, 10.527], [2.508, 2.394, 9.943], [1.525, 2.266, 11.176], [3.772, 4.951, 10.86], [6.252, 8.063, 12.75], [8.029, 9.513, 7.437], [9.532, 9.472, 18.782], [9.632, 1.466, 24.184], [4.385, 9.3, 23.083], [0.886, 7.861, 24.608], [6.134, 1.464, 24.185], [9.457, 0.363, 20.27], [9.632, 6.716, 24.183], [4.348, 9.63, 21.022], [2.634, 8.183, 22.791], [7.882, 9.302, 23.087], [2.634, 6.712, 24.18], [4.442, 4.269, 21.072], [0.88, 5.42, 24.55], [0.884, 4.049, 23.082], [9.53, 5.202, 20.335], [7.878, 5.422, 24.557], [2.82, 0.336, 20.376], [0.873, 9.888, 20.768], [7.885, 2.615, 24.61], [3.287, 9.575, 15.881], [6.134, 2.935, 22.795], [10.142, 4.411, 18.539], [7.885, 7.864, 24.611], [4.383, 7.861, 24.609], [7.882, 4.052, 23.085], [9.93, 7.125, 19.883], [9.438, 8.625, 16.454], [8.015, 7.84, 19.386], [4.68, 6.141, 19.426], [2.634, 2.932, 22.79], [4.382, 2.612, 24.609], [4.464, 5.29, 17.562], [7.879, 0.173, 24.559], [9.622, 0.213, 22.6], [3.76, 3.998, 15.992], [1.338, 3.893, 14.702], [0.886, 2.611, 24.608], [2.629, 0.208, 22.598], [2.888, 5.437, 20.414], [7.923, 4.097, 20.997], [7.243, 6.886, 20.883], [6.487, 2.122, 18.209], [7.988, 9.469, 20.953], [5.643, 3.878, 18.586], [7.821, 5.599, 18.973], [0.884, 9.299, 23.082], [9.632, 8.187, 22.795], [6.129, 0.212, 22.599], [0.88, 0.17, 24.552], [4.384, 4.05, 23.082], [2.63, 5.458, 22.598], [4.926, 0.86, 19.149], [7.56, 1.245, 19.716], [6.134, 6.713, 24.184], [6.128, 5.461, 22.597], [6.225, 5.219, 20.443], [6.144, 9.021, 15.717], [2.598, 9.724, 18.772], [4.384, 0.17, 24.555], [8.826, 7.614, 14.783], [6.135, 8.186, 22.796], [6.347, 8.988, 18.954], [9.621, 5.462, 22.598], [6.15, 10.33, 20.44], [0.989, 8.461, 19.2], [9.633, 2.937, 22.795], [2.634, 1.463, 24.182], [8.114, 4.962, 17.098], [4.383, 5.419, 24.554], [1.647, 2.641, 16.999], [10.384, 1.844, 19.383], [0.953, 4.383, 20.758], [2.128, 7.202, 20.106], [1.159, 3.177, 18.784], [6.594, 5.091, 13.172], [2.412, 2.177, 19.853], [5.038, 3.736, 13.933], [8.325, 7.38, 17.364], [2.56, 6.688, 13.064], [6.209, 7.098, 14.634], [4.665, 9.563, 17.587], [6.245, 5.484, 16.347], [2.643, 4.613, 18.57], [9.915, 8.624, 12.72], [9.536, 5.018, 15.709], [7.037, 0.446, 14.016], [2.91, 10.263, 13.722], [8.68, 3.712, 12.157], [3.62, 8.406, 12.417], [7.849, 3.047, 17.16], [8.469, 10.287, 16.106], [2.554, 7.791, 15.949], [1.738, 8.332, 14.305], [10.133, 3.25, 10.733]]}, "structure_after_r2SCAN": {"cell_angstrom": [10.5, 10.5, 30.0], "elements": "Si O O O O O O Si O Si O O Si O Si Si O O O O O O O Si O Si Si Si O Si O O Si O Si O O O Si Si O O O O O O Si Si O O O O O O Si Si O O O O O Si Si O O O O Si O Si O Si O Hf Hf O Hf Hf Hf O O Hf Hf O O Hf Hf O Hf O O O O O O O Hf O Hf Hf O O O Hf O O O O O O Hf O O Hf O O O Hf O O O Hf O O O Hf O Hf O O O O O O O Hf Hf O Hf Hf O O O O O Ta O O Sm O Sm Sm Sm O O O O O Sm O O O O Ta O Sm", "tags": "0001010101010001011001101010100111000001011010011110001100101100101111101222212122212212112121222111122122112211111112222221122111212121122121111111111111111111111111", "positions_angstrom": [[4.192, 7.309, 6.511], [10.113, 2.678, 7.187], [5.676, 0.878, 5.389], [3.853, 3.4, 10.123], [7.445, 2.252, 6.894], [4.042, 4.778, 12.408], [2.158, 2.069, 6.665], [5.303, 8.862, 11.891], [2.629, 6.923, 6.283], [0.703, 5.203, 14.979], [1.363, 6.406, 8.612], [2.421, 5.694, 10.822], [7.486, 5.762, 8.845], [6.693, 7.176, 8.732], [5.198, 10.013, 6.208], [8.628, 0.201, 10.069], [8.448, 8.192, 6.644], [7.579, 5.193, 10.363], [8.682, 6.498, 12.398], [10.499, 6.681, 6.244], [5.989, 3.708, 5.521], [3.36, 1.986, 14.637], [1.026, 7.88, 10.725], [3.377, 1.341, 7.461], [1.767, 6.102, 15.762], [1.363, 6.176, 6.984], [2.667, 3.069, 15.618], [5.959, 2.256, 6.271], [5.32, 10.471, 12.307], [1.162, 3.162, 7.347], [6.44, 9.789, 7.229], [0.46, 6.093, 13.547], [1.06, 6.347, 10.159], [10.115, 10.34, 10.571], [8.837, 1.728, 7.492], [5.156, 6.067, 6.152], [8.263, 9.516, 9.047], [6.666, 4.734, 7.891], [5.213, 7.354, 9.349], [9.745, 7.235, 13.325], [4.788, 8.552, 5.605], [6.163, 2.352, 12.691], [4.825, 5.947, 10.079], [4.737, 2.256, 7.371], [7.691, 0.556, 11.322], [1.644, 3.34, 8.903], [6.424, 5.077, 6.297], [7.374, 10.413, 15.562], [6.514, 0.853, 16.624], [1.321, 8.257, 17.11], [4.219, 6.805, 14.649], [8.926, 6.031, 8.162], [8.643, 1.626, 9.099], [3.774, 10.405, 6.877], [6.679, 0.871, 12.601], [7.914, 5.112, 12.012], [4.245, 7.67, 8.108], [7.83, 5.786, 5.796], [5.264, 8.655, 10.28], [1.404, 4.589, 6.66], [1.692, 10.149, 12.061], [0.528, 9.287, 11.477], [8.938, 6.659, 6.651], [8.978, 0.225, 6.879], [4.242, 7.16, 17.228], [2.813, 1.052, 8.958], [10.407, 5.336, 10.509], [2.559, 2.398, 9.926], [1.65, 2.31, 11.212], [3.854, 4.87, 10.818], [6.505, 8.155, 12.614], [8.029, 9.513, 7.437], [9.987, 9.35, 18.718], [10.143, 1.288, 24.136], [4.895, 9.121, 23.035], [1.396, 7.682, 24.56], [6.644, 1.286, 24.137], [9.945, 0.201, 20.245], [10.143, 6.537, 24.135], [4.842, 9.462, 20.976], [3.145, 8.005, 22.743], [8.393, 9.124, 23.038], [3.144, 6.534, 24.132], [4.955, 4.106, 21.022], [1.391, 5.242, 24.502], [1.394, 3.871, 23.034], [9.927, 5.136, 20.347], [8.389, 5.244, 24.508], [3.319, 0.222, 20.353], [1.364, 9.725, 20.739], [8.395, 2.436, 24.562], [3.687, 9.486, 15.816], [6.644, 2.757, 22.747], [10.554, 4.294, 18.575], [8.395, 7.685, 24.563], [4.893, 7.682, 24.561], [8.392, 3.874, 23.036], [10.468, 6.994, 19.747], [9.879, 8.59, 16.465], [8.538, 7.697, 19.357], [5.172, 6.034, 19.431], [3.144, 2.754, 22.741], [4.892, 2.433, 24.561], [4.836, 5.181, 17.576], [8.389, -0.005, 24.511], [10.132, 0.035, 22.551], [3.942, 4.048, 16.02], [1.545, 3.847, 14.659], [1.396, 2.433, 24.56], [3.139, 0.03, 22.55], [3.372, 5.297, 20.414], [8.377, 3.885, 20.918], [8.106, 6.571, 20.944], [6.979, 2.016, 18.249], [8.486, 9.282, 20.918], [6.126, 3.782, 18.543], [8.205, 5.524, 18.895], [1.394, 9.121, 23.034], [10.143, 8.009, 22.747], [6.639, 0.034, 22.551], [1.391, -0.008, 24.504], [4.894, 3.872, 23.034], [3.14, 5.28, 22.549], [5.415, 0.756, 19.192], [8.061, 1.068, 19.699], [6.644, 6.534, 24.136], [6.638, 5.283, 22.549], [6.725, 5.072, 20.414], [6.575, 9.01, 15.725], [3.068, 9.63, 18.748], [4.894, -0.009, 24.506], [9.16, 7.64, 14.771], [6.645, 8.007, 22.747], [6.82, 8.785, 18.983], [10.132, 5.284, 22.55], [6.646, 10.167, 20.424], [1.496, 8.32, 19.181], [10.144, 2.758, 22.747], [3.144, 1.285, 24.134], [8.401, 4.841, 17.036], [4.894, 5.24, 24.505], [1.918, 2.598, 16.991], [10.833, 1.697, 19.384], [1.416, 4.256, 20.74], [2.651, 7.071, 20.072], [1.547, 3.083, 18.829], [6.688, 5.188, 13.068], [2.863, 2.045, 19.827], [5.235, 3.77, 14.007], [8.772, 7.303, 17.318], [2.729, 6.702, 12.985], [6.582, 7.096, 14.53], [5.109, 9.462, 17.58], [6.552, 5.292, 16.221], [3.098, 4.49, 18.577], [10.089, 8.641, 12.627], [9.773, 4.99, 15.622], [7.35, 0.431, 14.018], [3.108, 10.336, 13.69], [8.789, 3.787, 12.234], [3.843, 8.477, 12.411], [8.326, 2.924, 17.173], [8.909, 10.254, 16.06], [2.915, 7.741, 15.886], [1.926, 8.382, 14.338], [10.163, 3.202, 10.731]]}, "notes_on_the_results": {"known_limit": "Where our DFT code holds a lanthanide's 4f shell in the core, it uses pslibrary's PAW files with an added f projector. That projector was set by agreement with VASP, so a repeat in VASP isn't wholly independent. "}, "run_times": ["melt and quench of 2 cells with the learned potential PET-MAD, 64 runs (166 atoms): 3,091 to 5,809 s each on 4 vCPUs (AMD EPYC, Intel Xeon).", "r²SCAN relaxation in our DFT code, 128 runs (166 atoms): 147 to 1,119 s each on 16 vCPUs (AMD EPYC, Intel Xeon).", "HSE06 single point in our DFT code, 4 runs (166 atoms): 480 to 665 s each on 16 vCPUs (AMD EPYC)."]}